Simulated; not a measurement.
{"formula": "Ag2CuPS4", "space_group": "I-4", "property": "surface energy and band edges", "of": {"face": "(1 1 2)", "terminations": ["S, with 2 S at 0.26 Å beneath it as cut", "S, with Ag2CuP at 2.06 Å beneath it as cut"]}, "method": {"name": "r²SCAN on a slab, with HSE06 for the band edges that are marked so", "program": "dft", "known_error": "In our tests on ten faces, ionisation energies were on average 0.4 eV off in HSE06 and 0.8 in r²SCAN, and up to 1.1 and 1.7 too low (MgO), and seven faces' affinities 0.3 and 0.4 eV off on average, and up to 0.9 and 1.2; the surface energy is untested."}, "notes": ["The cut parts a slightly buckled plane of atoms, and a face that ends in the whole plane can have very different values.", "The cut breaks 7.8 Ag–S (2.53 to 2.60 Å) and 3.9 Cu–S (2.28 Å) bonds per nm², for the two new faces together.", "The slab's two sides differ, so its energy and stress are their means, and any pair of numbers is in the order of the terminations.", "The slab is bare and stoichiometric. A learned potential (PET-OMat) chose its cut and starting positions, from which r²SCAN relaxed it, with its middle held. A reconstruction may have been missed.", "The remaining notes are on the crystal's structure and ground state.", "r²SCAN puts Cu's and Ag's filled d levels too high, so such a compound's gap is typically 0.6 to 1.1 eV too narrow, and can close."], "caution": "Some of these results are doubtful; see the notes after them.", "values": {"mean_surface_energy_J_per_m2": 0.36, "ionisation_energy_eV": [5.83, 6.03], "electron_affinity_eV": [4.31, 4.52], "ionisation_energy_hse06_eV": [6.43, 6.62], "electron_affinity_hse06_eV": [4.09, 4.28], "mean_tensile_surface_stress_averaged_over_directions_N_per_m": 0.3, "outer_atoms_move_out_from_slab_middle_A": [{"S": 0.15}, {"S": 0.09}]}, "structure": {"cell": {"a": 5.645, "c": 10.004}, "sites": [["Ag", "2a", 0, 0, 0], ["Ag", "2c", 0, 0.5, 0.25], ["Cu", "2b", 0, 0, 0.5], ["P", "2d", 0, 0.5, 0.75], ["S", "8g", 0.1927, 0.27, 0.6307]], "relaxed_in": "r²SCAN", "starting_structure": "a calculated one from the Alexandria database", "slab": {"atoms": 48, "thickness_A": 18.7, "surface_cell": {"a": 6.4, "b": 7.98, "gamma": 90.0}}}, "ground_state": {"method": "r²SCAN", "program": "dft", "energy_above_hull_meV_per_atom": 7, "magnetic_order": "none"}, "notes_on_the_results": {"notes": ["The surface stress isn't converged with thickness: a thinner slab gives -0.1 N/m."]}, "run_times": {"this_property": ["The learned potential PET-OMat, first guess at the structure, which DFT may not use (8 atoms): 12 s on 4 vCPUs (AMD EPYC).", "The learned potential PET-OMat, screening and relaxations of candidate slabs, 3 runs (at most 128 atoms): from 75 s (1 face) to 9.0 min (14 faces) on 16 vCPUs (AMD EPYC), summing to 12 min.", "r²SCAN single point, 12 runs: from 17 s (48 atoms, 4 k-points, cell with vacuum) to 4.9 min (96 atoms, 35 k-points, cell with vacuum) on 16 vCPUs (AMD EPYC), summing to 12 min.", "r²SCAN single point, 7 runs: from 13 s (8 atoms, 80 k-points) to 42 s (24 atoms, 16 k-points, cell with vacuum) on 4 vCPUs, summing to 3.1 min.", "r²SCAN relaxation in a fixed cell, 6 runs (cell with vacuum): from 18 s (32 atoms, 9 k-points, 5 steps) to 1.9 min (80 atoms, 6 k-points, 7 steps) on 16 vCPUs (AMD EPYC), summing to 4.5 min.", "r²SCAN single point with band energies, 3 runs (cell with vacuum): from 43 s (32 atoms, 16 k-points, bands at 38 k-points) to 2.6 min (80 atoms, 8 k-points, bands at 17 k-points) on 16 vCPUs (AMD EPYC), summing to 4.6 min.", "r²SCAN single point with band energies (8 atoms, 4×4×4 k-mesh, bands at 1 k-point): 11 s on 4 vCPUs (Intel Xeon).", "HSE06 single point with band energies (8 atoms, 4×4×4 k-mesh, bands at 1 k-point): 39 s on 16 vCPUs (AMD EPYC).", "HSE06 single point, 3 runs (cell with vacuum): from 4.5 min (24 atoms, 9 k-points) to 29 min (48 atoms, 4 k-points) on 16 vCPUs (AMD EPYC), summing to 40 min.", "Together these used 20 vCPU-hours.", "These runs were for 4 cuts of its faces together."]}}